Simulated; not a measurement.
{"formula": "(NH3OH)2SiF6·2H2O", "space_group": "C2/c", "property": "spin–orbit splittings at the band edges", "method": {"name": "r²SCAN with spin–orbit coupling", "program": "dft", "known_error": "In our tests on 11 semiconductors with no atom heavier than tellurium, r²SCAN's split-off energies were typically 5% under the measured ones (in Carrier and Wei, arXiv:cond-mat/0403409), while its gaps are usually too narrow, and its spin splittings have had only one test against measurement (Sakano et al., arXiv:1205.3005)."}, "notes": ["The bands, and so the gap, were made self-consistent with spin–orbit coupling, with no atom moved.", "The crystal has an inversion, which with time reversal keeps every level twofold, so no band's spins are split.", "Coordinates of k are in the reciprocal axes of the conventional cell.", "The remaining notes are on the crystal's structure and ground state.", "In a crystal of molecules, the gap in r²SCAN+rVV10 was typically 35 to 45% narrower than by G₀W₀ in our tests."], "structure": {"cell": {"a": 13.166, "b": 7.239, "c": 10.266, "beta": 128.81}, "sites": [["N", "8f", 0.2437, 0.0787, 0.1999], ["H", "8f", 0.0608, 0.2784, 0.4192], ["H", "8f", 0.0583, 0.4968, 0.421], ["H", "8f", 0.1441, 0.0657, 0.1248], ["H", "8f", 0.1801, 0.4115, 0.3685], ["H", "8f", 0.2179, 0.389, 0.6783], ["H", "8f", 0.231, 0.3191, 0.845], ["Si", "4e", 0, 0.8856, 0.25], ["O", "8f", 0.1148, 0.389, 0.458], ["O", "8f", 0.2004, 0.4081, 0.2891], ["F", "8f", 0.0054, 0.0526, 0.3713], ["F", "8f", 0.0043, 0.2778, 0.8718], ["F", "8f", 0.1643, 0.1152, 0.874]], "relaxed_in": "r²SCAN+rVV10", "starting_structure": "a measured one from the Crystallography Open Database"}, "values": {"r²SCAN_gap_without_the_coupling_eV": 7.15, "r²SCAN_gap_with_the_coupling_eV": 7.15, "valence_top_at": "near k = (0.67, 0, −0.17)", "conduction_bottom_at": "Γ", "valence_spin_splitting_meV": 0, "valence_spin_splitting_coefficient_α_eV_Å": 0, "conduction_spin_splitting_meV": 0, "conduction_spin_splitting_coefficient_α_eV_Å": 0}, "ground_state": {"method": "r²SCAN+rVV10", "program": "dft", "energy_above_hull_meV_per_atom": 135, "magnetic_order": "none"}, "notes_on_the_results": {"notes": ["Without the coupling, neither edge is a threefold level that lies clear of the other bands, so no split-off energy is given.", "The remaining notes are on the crystal's structure and ground state.", "Its volume ends 6% smaller than in the measured structure from which it began. The calculation leaves out thermal and zero-point expansion."]}, "run_times": {"this_property": ["r²SCAN single point, 2 runs (50 atoms): 7 s (36 k-points) and 12 s (100 k-points) on 16 vCPUs (AMD EPYC).", "r²SCAN single point with band energies, 2 runs (50 atoms, 36 k-points): 7 s (bands at 22 k-points) and 17 s (bands at 48 k-points) on 16 vCPUs (AMD EPYC).", "r²SCAN+SOC single point with band energies (50 atoms, 36 k-points, with a search for the band edges over many further k-points): 21 s on 16 vCPUs (AMD EPYC).", "Together these used 17 vCPU-minutes."]}}